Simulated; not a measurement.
{"formula": "ScNb2Ru3", "space_group": "P4/mmm", "property": "optical response and colour of a metal", "method": {"name": "r²SCAN", "program": "dft", "known_error": "In our tests on 21 metals, its reflectance near 633 nm missed the measured one by 4 percentage points in the median, but by 19 to 28 in copper, TiN and AuAl₂, and in an earlier test by 38 in VN."}, "notes": ["The spectrum is that of independent particles, without local fields or spin–orbit coupling. The free electrons' damping isn't calculated, but taken as 0.1 eV. The transitions between bands are smeared by 0.1 eV, and their lifetimes, which would smooth peaks and dips, are left out.", "A reflectance is a flat surface's at normal incidence, and the colour is that of its mirror reflection in daylight. They and ε are means over polarisations. The film is free-standing and has that mean ε, and the sunlight is AM1.5G. The sphere is far smaller than the wavelength, and a value for a range is a mean over photon energy.", "These are the figures of the magnetic order that is given, and can change much with that order. The plasma energy and colour can be far off if the moments are false.", "The lowest plasmon is taken as the first energy at which ε₁ rises through zero with an ε₂ under 2, or under 5 if that zero is sharp. The strongest peak of energy loss can lie far higher. Over 8 eV ε₁ often grazes zero, so the plasmon can be many eV wide, and another zero could have counted. Its energy hasn't been tested against measurement."], "caution": "The crystal's structure or ground state is in some doubt; see the notes after the results.", "values": {"unscreened_plasma_energy_of_free_electrons_eV": 4.01, "least_unscreened_plasma_energy_over_polarisations_eV": 2.56, "polarisation_of_plasmon_and_onset": "across c", "lowest_plasmon_eV": 11.16, "interband_onset_eV": null, "reflectance_percent": {"450 nm": 57, "550 nm": 55, "633 nm": 55, "650 nm": 55}, "permittivity_at_633_nm": {"ε1": 13, "ε2": 29}, "interband_ε2": {"0.5 eV": 56, "0.75 eV": 49, "1 eV": 37, "1.25 eV": 30, "1.5 eV": 27, "2 eV": 29, "3 eV": 28, "5 eV": 18}, "colour_CIELAB": {"L*": 79, "a*": 1, "b*": -1, "C*": 1}, "sunlight_absorbed_by_an_opaque_piece_percent": 42, "daylight_through_a_10_nm_film_percent": 15, "width_of_hyperbolic_range_eV": 0.0, "absorption_of_a_small_sphere_in_water_um2_per_um3": {"400 to 700 nm": 7.8, "700 to 1350 nm": 4.1}, "mean_interband_ε2_from_800_to_2500_nm": 39}, "structure": {"cell": {"a": 3.166, "c": 9.542}, "sites": [["Sc", "1a", 0, 0, 0], ["Nb", "2g", 0, 0, 0.3336], ["Ru", "1d", 0.5, 0.5, 0.5], ["Ru", "2h", 0.5, 0.5, 0.1752]], "relaxed_in": "r²SCAN", "starting_structure": "a calculated one from the Alexandria database"}, "ground_state": {"method": "r²SCAN", "program": "dft", "energy_above_hull_meV_per_atom": 30, "magnetic_order": "ferromagnetic", "kind_of_order_is_decided_in_this_method": false}, "notes_on_the_results": {"notes": ["The free electrons' plasma energy is 4.01 eV (4.6 across c and 2.6 along c). The plasmon is given for light polarised across c, where the crystal conducts best. That polarisation's ε₁ first rises through zero at 0.95 eV, but with an ε₂ of 33 that is too damped to count as a plasmon. The lowest zero that is sharp, or has little loss, is the plasmon at 11.16 eV.", "For light polarised across c, the ε₂ of the transitions between bands is already over 1 at 0.3 eV, the lowest energy that is looked at, so no onset is given. A clear window, in which it stays under 1 just above the plasmon, is looked for only where the plasmon lies under 5 eV.", "The absorption of a small sphere of it in water has no strong, clear peak between 0.5 and 5 eV, but rises to 29 μm² per μm³ by 5 eV. The sphere's plasmon needs ε₁ near −3.5 and a small ε₂.", "From 0.3 eV, the lowest energy that is looked at, to 0.95 eV, ε₁ is negative for one polarisation and positive for another, and that is the widest of several such stretches. But to count as hyperbolic it has to be larger in size than ε₂ in both, and no such range is 0.05 eV wide. Within that stretch it comes nearest at 0.50 eV, where ε is −52 + 66i across c and 41 + 73i along c.", "The remaining notes are on the crystal's structure and ground state.", "The magnetic order is undecided, since the lowest states are too close to rank with confidence. DFT often gives a metal weak moments that the real one lacks, so this one's may not be real."]}, "run_times": {"this_property": ["r²SCAN single point with independent-particle optics (6 atoms, 968 k-points, 484-point k-mesh for the optics, 104 bands, k·p interpolation between the k-points, spin-polarised): 1.9 min on 4 vCPUs (AMD EPYC)."]}}